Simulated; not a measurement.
{"property": "capture of carriers at a defect's level", "host": "zinc-blende InP", "formula": "InP", "space_group": "F-43m", "defect": "Tc on a site of In", "symbol": "Tc_In", "level": "(+1/0)", "series": ["Capture at the levels of Tc_In in zinc-blende InP", "Capture at the (+1/0) level of Tc_In in zinc-blende InP, alone and with a neighbouring defect", "Capture at the (+1/0) level of defects on a site of In in zinc-blende InP", "Capture at the (+1/0) level of Tc on a cation's site, in several hosts"], "method": "Every value is calculated by DFT, and not measured, in our plane-wave PAW DFT code. Each is under its method's name: the screened hybrid HSE06; DD-r²SCAN, which is r²SCAN with a share of 1/ε∞ = 0.103 of unscreened exact exchange; the middle-range hybrid HISS; or plain r²SCAN, whose gap is too narrow. The cell has 216 sites, on r²SCAN's lattice, with one mean-value k-point and smooth cutoffs centred on 330 eV (HSE06 and HISS) and 480 eV (DD-r²SCAN and r²SCAN). Each charge's start came from a search of many sites, shapes and spins in r²SCAN and HSE06. HSE06 relaxed those starts. To find two states that a downhill path joins, one charge's structure is then given the other charge and relaxed. Each method relaxed both states at those spins, and followed each along the line through the minima, with closed shells kept unpolarised. Lower electronic states were searched for at both minima's structures, and not at the other points. The points take a looser SCF tolerance than the default, which moved a test's energy by under 0.2 meV. Where the carrier leaves its orbital on the defect, the difference of the two curves is extended as a straight line. Levels have Kumagai and Oba's correction (Phys. Rev. B 89, 195205), and count from that method's own band edges. The ions beyond the cell are added, as a second vibration that a point charge displaces, to the relaxation energies, Huang–Rhys factors, light, barriers and cross-sections. Cross-sections follow Alkauskas, Yan and Van de Walle (Phys. Rev. B 90, 075202), on each method's anharmonic curves. All take HSE06's electron–phonon coupling with the bands within 26 meV of the edge, uncorrected for the cell's charge, and a point charge's Sommerfeld factor at HSE06's harmonic mean mass. That analysis is by our own code. There is no spin–orbit coupling, dispersion term, vibrational entropy or narrowing of the gap by vibrations.", "lab_check": {"result": "This kind missed most of the marks that were set before it was compared with measurements. Only its levels passed. The figures are HSE06's, mostly for Si, Ge and GaN, and no gate oxide or silicon nitride was checked.", "levels": "Passed in HSE06 and DD-r²SCAN, and missed in the other two. 55 of 57 were found, and missed by 0.13 eV on average (10% of the gap), and by up to 0.67. DD-r²SCAN's missed by 0.13, HISS's by 0.18 and r²SCAN's by 0.28. Differences within a host missed by 0.14 eV, which is 90% of their mean size, though those over 0.2 eV had the right sign in 93% of pairs. The only three in oxides (Ga₂O₃ and ZnO) were all about 0.4 eV too shallow (34 to 71% of their depth). HSE06's gaps of GaN and AlN are 8% too narrow, and the other hybrids' 5 to 16% too wide. Oxides' gaps may be further off.", "relaxation_energies": "Missed. 20 were too large by 0.17 eV on average (53% of the measured mean), as an offset and not a factor, and the other hybrids' were larger still. In GaN about 0.07 eV of that comes from how the measured ones are defined. Changes within a host were good to 28%, and those over 0.1 eV had the right sign in 96% of pairs. Ten phonon energies were 37% too low, largely as they leave out the ions beyond the cell.", "light": "Missed. All 16 energies were too low, by 0.45 eV on average (17%; DD-r²SCAN's missed by 12% and HISS's by 11%) and by up to 1.3 in ZnO, though changes over 0.2 eV within a host all had the right sign. Ten widths in GaN were within 11% on average, but their order was unreliable.", "cross_sections": "Missed badly. 30 of 44 got a value. The 16 that release under three times their relaxation energy were off by a median factor of 10, and by up to 10⁵. The other 14 were off by a median factor of about 6,000, and by up to 10¹⁰ or more, nearly all too low, as were all 7 at attractive centres.", "barriers": "Missed. The cross-sections' own had a value for only 11, which missed by 0.02 eV on average, or as much as their size. Of the 16 classical barriers on the curves, 8 were under 0.1 eV, and the rest were 0.12 to 2.3 eV. So a high barrier or a small cross-section here doesn't show that the real capture is slow."}, "known_error": "A random sample, of 69 levels of 25 defects, was repeated in HSE06 in a cell about twice as large, at one k-point. In gaps over 2 eV the levels moved by 0.3% of the gap on average, the relaxation energies by 1.5% of their mean and the barriers by 5% of theirs. In narrower gaps those were 1.3%, 7% and 27%, the last mostly in a few cases. Cross-sections typically moved under twofold, but at worst by over 10⁵ (in Ge). By the later, fuller set of those repeats, about one in nine distances between the minima, and one in seven Huang–Rhys factors, moved by 10% or more. Searching 26 crossings in all coordinates changed their barriers by about 20% of their mean, and lowered 5 by over 0.1 eV. In a small cell, VASP's HSE06 repeated 172 sums of the two relaxation energies to 0.3% of their mean in the wider gaps, and to 0.5% in the narrower. In one more it ended in another electronic state, and was 55% higher. A barrier that rests on an extended curve is rough. Searching 47 defects again, with three times the random moves, found a state that was over 0.1 eV lower at 5 of their 154 stable charges (3%), all in oxides.", "definitions": "Q is the mass-weighted distance along the straight line from the higher charge's minimum (x = 0) to the lower's (x = 1). A charge's relaxation energy is its energy at the other's structure above its own minimum. Its phonon energy is from the cell's curvature along Q about that minimum, and its Huang–Rhys factor counts the phonons in its relaxation. A barrier on the curves is the least classical energy at which the two states meet, with the carrier at its band's edge. Tunnelling or a crossing off the line can make a real activation energy far lower, and a repulsive centre's field adds to it. Marcus's is (released − λ)²/4λ, for the mean relaxation energy λ, where the two are within twofold. A capture is inverted if it releases more than the final charge's relaxation energy. Light's energies are vertical ones, between the level and that band's edge. They're given where they lie in the gap and both charges keep the carrier on the defect, and don't show that it glows. A width is at half height, for a Gaussian. It takes one vibration along the line for all those in the cell, and so is narrower than they would give wherever soft and stiff ones both take part. A cross-section is for direct capture by many phonons alone, into one final structure, and is the coefficient over √(3kT/m), with the density-of-states mass. It leaves out capture through excited or hydrogen-like states, other vibrations, Auger capture and light, so a real one can be far larger. The carrier is taken to be in its band, though many oxides trap holes by themselves. A host's atom between the sites, with an empty site beside it, has sometimes just swung aside by about 1 Å, with its bonds whole. A small v is a vacancy.", "notes_with_values_in_HSE06_unless_they_name_another_method": ["Some of these results are doubtful; see the notes after them."], "band_gap_eV": {"HSE06": 1.35, "DD-r²SCAN": 1.48, "HISS": 1.73, "r²SCAN": 1.03}, "level_above_valence_band_eV": {"HSE06": 0.39, "DD-r²SCAN": 0.47, "HISS": 0.48, "r²SCAN": 0.26}, "distance_between_the_minima_u½Å": {"HSE06": 1.35, "DD-r²SCAN": 1.34, "HISS": 1.4, "r²SCAN": 1.26}, "longest_move_of_an_atom_Å": {"HSE06": 0.04, "DD-r²SCAN": 0.04, "HISS": 0.04, "r²SCAN": 0.04}, "part_of_each_relaxation_energy_from_ions_beyond_the_cell_eV": 0.03, "states": [{"charge": 1, "net_spin_μB": 1, "structure_in_HSE06": "One Tc lies on a 4-fold site of In, with 4 P at 2.32 Å.", "relaxation_energy_eV": {"HSE06": 0.1, "DD-r²SCAN": 0.1, "HISS": 0.11, "r²SCAN": 0.08}, "phonon_energy_meV": {"HSE06": 18, "DD-r²SCAN": 18, "HISS": 19, "r²SCAN": 17}, "Huang_Rhys_factor": {"HSE06": 4.7, "DD-r²SCAN": 4.5, "HISS": 5.2, "r²SCAN": 4.0}}, {"charge": 0, "net_spin_μB": 0, "structure_in_HSE06": "One Tc lies on a 4-fold site of In, with 4 P at 2.32 to 2.33 Å.", "relaxation_energy_eV": {"HSE06": 0.1, "DD-r²SCAN": 0.1, "HISS": 0.12, "r²SCAN": 0.09}, "phonon_energy_meV": {"HSE06": 19, "DD-r²SCAN": 18, "HISS": 20, "r²SCAN": 18}, "Huang_Rhys_factor": {"HSE06": 4.6, "DD-r²SCAN": 4.5, "HISS": 5.2, "r²SCAN": 4.0}}], "electron_capture": {"reaction": "Tc_In(+1) + e⁻ → Tc_In(0)", "centre": "attractive", "energy_released_eV": {"HSE06": 0.95, "DD-r²SCAN": 1.01, "HISS": 1.25, "r²SCAN": 0.77}, "barrier_on_the_curves_eV": {"HSE06": 1.55, "DD-r²SCAN": 1.85, "HISS": 2.4, "r²SCAN": 1.18}, "Marcus's_barrier_eV": {"HSE06": 1.8, "DD-r²SCAN": 2.16, "HISS": "over 2.5", "r²SCAN": 1.36}, "emitted_light_eV": {"HSE06": 0.85, "DD-r²SCAN": 0.91, "HISS": 1.13, "r²SCAN": 0.68}, "its_width_at_0_K_eV": {"HSE06": 0.12, "DD-r²SCAN": 0.12, "HISS": 0.13, "r²SCAN": 0.11}, "absorbed_light_that_frees_the_carrier_eV": {"HSE06": 1.05, "DD-r²SCAN": 1.11, "HISS": 1.36, "r²SCAN": 0.86}, "doubts_on_the_cross_section": "In HSE06 the capture releases over three times its relaxation energy, where one vibration gives far too little, and other routes usually take over. An attractive centre often captures much faster through its hydrogen-like states.", "direct_multiphonon_cross_section_at_300_K_cm²": {"HSE06": "under 1e-24", "DD-r²SCAN": "under 1e-24", "HISS": "under 1e-24", "r²SCAN": "under 1e-24"}, "in_HSE06": {"coupling_eV_per_u½Å": 0.0006, "coupling_taken_at": "Tc_In(0)", "Sommerfeld_factor_at_300_K": 3.8}}, "hole_capture": {"reaction": "Tc_In(0) + h⁺ → Tc_In(+1)", "centre": "neutral", "energy_released_eV": {"HSE06": 0.39, "DD-r²SCAN": 0.47, "HISS": 0.48, "r²SCAN": 0.26}, "barrier_rests_on_an_extended_curve_in": "HSE06", "barrier_on_the_curves_eV": {"HSE06": 0.24, "DD-r²SCAN": 0.4, "HISS": 0.33, "r²SCAN": 0.1}, "Marcus's_barrier_eV": {"HSE06": 0.21, "DD-r²SCAN": 0.35, "HISS": 0.29, "r²SCAN": 0.09}, "emitted_light_eV": {"HSE06": 0.3, "DD-r²SCAN": 0.37, "HISS": 0.37, "r²SCAN": 0.17}, "its_width_at_0_K_eV": {"HSE06": 0.12, "DD-r²SCAN": 0.11, "HISS": 0.12, "r²SCAN": 0.11}, "absorbed_light_that_frees_the_carrier_eV": {"HSE06": 0.5, "DD-r²SCAN": 0.56, "HISS": 0.6, "r²SCAN": 0.35}, "doubts_on_the_cross_section": "In HSE06 the capture releases over three times its relaxation energy, where one vibration gives far too little, and other routes usually take over. The coupling along the line is very weak, as it is where symmetry forbids it, so other vibrations, or a band just past the edge, may carry the capture. With the coupling at Tc_In(0) instead, HSE06 gives 1.3e-21 cm².", "direct_multiphonon_cross_section_at_300_K_cm²": {"HSE06": 1.5e-20, "DD-r²SCAN": 6.3e-22, "HISS": 1.8e-21, "r²SCAN": 4.2e-19}, "its_range_among_the_hybrids_in_decades": 1.4, "in_HSE06": {"coupling_eV_per_u½Å": 0.0003, "coupling_taken_at": "Tc_In(+1)", "Sommerfeld_factor_at_300_K": 1.0, "coefficient_at_300_K_cm³_per_s": 2.2e-13, "cross_section_cm²": {"150 K": 2.8e-21, "450 K": 5.1e-20}, "its_activation_energy_near_300_K_eV": 0.08}}, "agreement_between_methods": {"the_level_lies": {"in the gap's lower half": "HSE06, DD-r²SCAN, HISS and r²SCAN"}, "the_lower_barrier_on_the_curves_is": {"the hole's": "HSE06, DD-r²SCAN, HISS and r²SCAN"}, "the_electron's_capture_is": {"inverted": "HSE06, DD-r²SCAN, HISS and r²SCAN"}, "the_hole's_capture_is": {"inverted": "HSE06, DD-r²SCAN, HISS and r²SCAN"}, "range_of_λ_among_the_hybrids_as_percent_of_its_mean": 17}, "atoms_in_HSE06": {"orbital_that_takes_the_carrier": "By Löwdin's projections at x = 0.5 and one k-point, which can make like atoms differ, it has 64% on Tc1 (mostly d), and 2% on the half of the atoms that is furthest from the defect.", "bonds_and_near_distances_that_change_most_Å_from_+1_to_0": ["In6–P1 2.647 → 2.597", "In1–P4 2.645 → 2.596", "In5–P2 2.643 → 2.597", "In4–P3 2.643 → 2.597", "In3–P1 2.623 → 2.597", "In2–P1 2.623 → 2.597"], "columns": "atom | place at x = 0, in Å from the defect's middle | move to x = 1, in Å | moments at x = 0 and 1, in μB | Bader charges likewise", "nearest_atoms": ["Tc1 | 0.00 0.00 0.00 | 0.00 0.00 0.00 | 0.72 0.00 | 0.61 0.55", "P1 | -1.33 1.35 -1.33 | -0.01 0.00 -0.01 | 0.01 0.00 | -0.82 -0.84", "P2 | 1.33 -1.34 -1.34 | 0.01 0.01 -0.01 | 0.01 0.00 | -0.82 -0.83", "P3 | -1.34 -1.34 1.33 | -0.01 0.01 0.01 | 0.01 0.00 | -0.82 -0.83", "P4 | 1.33 1.36 1.33 | 0.01 -0.01 0.01 | 0.01 0.00 | -0.82 -0.83", "In1 | 2.93 -0.03 2.93 | -0.02 0.03 -0.02 | 0.02 0.00 | 0.98 0.97", "In2 | -2.93 2.93 0.02 | 0.02 -0.01 -0.02 | 0.01 0.00 | 0.97 0.97", "In3 | 0.02 2.93 -2.93 | -0.02 -0.01 0.02 | 0.01 0.00 | 0.97 0.97", "In4 | -2.94 0.04 2.93 | 0.02 -0.03 -0.02 | 0.02 0.00 | 0.98 0.96", "In5 | 2.93 0.04 -2.94 | -0.02 -0.03 0.02 | 0.02 0.00 | 0.98 0.96", "In6 | -2.94 -0.03 -2.94 | 0.02 0.03 0.02 | 0.02 0.00 | 0.98 0.97"]}, "curves_in_HSE06": {"columns": "x | Q in u½Å | the cell's energy in eV above its own minimum, of Tc_In(+1) | of Tc_In(0). Brackets mark a point that the curve leaves out, as one charge's electrons are changing their state there or before it, and a dash one that wasn't obtained.", "points": ["-6.64 | -8.97 | 2.579 | 3.629", "-4.75 | -6.41 | 1.381 | 2.160", "-3.02 | -4.07 | 0.583 | 1.107", "-1.41 | -1.90 | 0.133 | 0.418", "0.00 | 0.00 | 0.000 | 0.075", "0.25 | 0.34 | 0.004 | 0.042", "0.50 | 0.68 | 0.018 | 0.019", "0.75 | 1.01 | 0.040 | 0.005", "1.00 | 1.35 | 0.072 | 0.000", "2.35 | 3.17 | 0.412 | 0.147", "3.71 | 5.00 | (1.028) | 0.617", "5.02 | 6.77 | – | 1.418", "6.34 | 8.56 | – | 2.621"]}, "host_crystal": {"primitive_cell_Å": ["2.9534 -2.9534 0.0000", "-2.9534 0.0000 -2.9533", "2.9534 2.9534 0.0000"], "supercell_matrix": [[-3, -6, -3], [-3, 0, 3], [-3, 0, -3]], "nearest_image_Å": 17.7, "means_over_directions_in_r²SCAN": {"optical_permittivity": 9.74, "static_permittivity": 12.7, "mean_longitudinal_optical_phonon_meV": 42}, "masses_of_one_band_and_valley_in_HSE06": {"electron": {"density_of_states": 0.081, "harmonic_mean": 0.081}, "hole": {"density_of_states": 0.68, "harmonic_mean": 0.17}}}, "notes_on_the_results": {"notes_with_values_in_HSE06_unless_they_name_another_method": ["In this host bonds that should be equal can come out slightly unequal. "]}, "run_times": ["HSE06 relaxation and search for lower electronic states in our DFT code, 3 runs (216 atoms): 68 to 144 s each on one H100.", "HSE06 in our DFT code: both charges' relaxations, the points of both curves, and the searches for lower electronic states (216 atoms): 570 s on one H100.", "HSE06 relaxation of the perfect supercell, and band edges in the primitive cell, in our DFT code (216 atoms): 14 s on one H100.", "HSE06 electron–phonon couplings with the band edges in our DFT code (216 atoms): 309 s on one H100.", "DD-r²SCAN in our DFT code: both charges' relaxations, the points of both curves, and the searches for lower electronic states (216 atoms): 1,030 s on one H100.", "DD-r²SCAN relaxation of the perfect supercell, and band edges in the primitive cell, in our DFT code (216 atoms): 17 s on one H100.", "HISS in our DFT code: both charges' relaxations, the points of both curves, and the searches for lower electronic states (216 atoms): 899 s on one H100.", "HISS relaxation of the perfect supercell, and band edges in the primitive cell, in our DFT code (216 atoms): 26 s on one H100.", "r²SCAN in our DFT code: both charges' relaxations, the points of both curves, and the searches for lower electronic states (216 atoms): 4,380 s on 32 vCPUs (AMD EPYC 9755).", "r²SCAN relaxation of the perfect supercell, and band edges in the primitive cell, in our DFT code (216 atoms): 219 s on 32 vCPUs (Intel Xeon)."]}